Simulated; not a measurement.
{"formula": "LiAgPd2F6", "space_group": "R3", "property": "refractive index and optical absorption", "method": {"name": "r²SCAN by independent particles, moved to HSE06's gap, without excitons, local fields, phonons or spin–orbit coupling", "program": "dft", "known_error": "We have no test on magnets, and in our tests on 54 other crystals with direct gaps over 1.2 eV, it missed the refractive index measured below the gap by 3% on average."}, "notes": ["In a magnet one shift for all transitions is crude, and those within an ion's own shell, which colour many such crystals, are missing.", "The onsets share the error of HSE06's gap. In our one test on a magnet of a 4d or 5d metal HSE06's gap was about 2 eV wider than the measured one, and in 44 magnetic insulators of 3d metals it missed by 0.7 eV on average.", "Coordinates of k are in the reciprocal axes of the conventional cell.", "The remaining notes are on the crystal's structure and ground state.", "r²SCAN can choose the wrong magnetic order, or give one to a crystal that really has none."], "caution": "The crystal's structure or ground state is in some doubt; see the notes after the results.", "values": {"refractive_index_at_long_wavelengths": 1.83, "electronic_permittivity": 3.36, "refractive_index_at_589_nm": 1.92, "refractive_index_at_589_nm_by_polarisation": {"across c": 1.9, "along c": 1.94}, "birefringence_at_long_wavelengths": 0.026, "birefringence_at_589_nm": 0.033, "abbe_number": 12, "onset_of_direct_absorption_at_1_per_μm_eV": 3.74, "onset_above_band_gap_eV": 0.08, "onset_of_direct_absorption_at_10_per_μm_eV": 3.8, "direct_absorption_at_589_nm_per_μm": 0, "efficiency_of_an_ideal_solar_cell_0.5_μm_thick_by_direct_absorption_percent": 0.4}, "structure": {"cell": {"a": 5.574, "c": 14.726}, "sites": [["Li", "3a", 0, 0, 0], ["Ag", "3a", 0, 0, 0.4807], ["Pd", "3a", 0, 0, 0.2035], ["Pd", "3a", 0, 0, 0.6931], ["F", "9b", 0.0023, 0.3387, 0.9491], ["F", "9b", 0.0758, 0.7177, 0.7706]], "relaxed_in": "r²SCAN", "starting_structure": "a calculated one from the Alexandria database"}, "ground_state": {"method": "r²SCAN", "program": "dft", "energy_above_hull_meV_per_atom": 41, "magnetic_order": "ferrimagnetic"}, "notes_on_the_results": {"notes": ["Every transition is moved up by 1.76 eV, which makes the least direct gap 3.74 eV, as in HSE06. The band gap in HSE06 is 3.65 eV, and without phonons nothing is absorbed between the two.", "The transition across r²SCAN's least direct gap, at the zone-boundary point k = (0, 0.5, 1), is weak: its Kane energy 2|p|²/m is 0.02 eV, as a mean over polarisations (0.03 across c and 0.00 along c). No transition at that point up to 3.0 eV higher has a mean Kane energy of 1 eV. But absorption is strong just above that gap, so the transition across the least direct gap doesn't describe the edge.", "Up to 11 eV, the mean ε₂, smoothed by 0.1 eV, has peaks of 6.5 at 4.1 eV, 2.3 at 7.5 eV and 1.7 at 9.6 eV.", "The remaining notes are on the crystal's structure and ground state.", "Its opposed Pd moments are equal, as in an antiferromagnet, and it counts as ferrimagnetic only because no symmetry relates their sites.", "Without a U, the gap in r²SCAN of a compound with moments on an open d shell can be several times too narrow."]}, "run_times": {"this_property": ["HSE06 single point with band energies (10 atoms, 4×4×4 k-mesh, bands at 3 k-points, spin-polarised): 63 s on 16 vCPUs (Intel Xeon).", "r²SCAN single point with independent-particle optics (10 atoms, 7×7×7 k-mesh, 90 bands, k·p interpolation between the k-points, spin-polarised): 42 s on 16 vCPUs (Intel Xeon).", "r²SCAN single point with independent-particle optics (10 atoms, 7×7×7 k-mesh, 1 k-point for the optics, 25 empty bands, spin-polarised): 28 s on 16 vCPUs (Intel Xeon).", "Together these used 35 vCPU-minutes."]}}